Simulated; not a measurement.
{"step": "Ge–H → bare Ge + H in a nearby bond, in a cell of charge −1", "site": "a dangling bond on Ge, backed by two Ge and one O", "place": "0.9 Å into the Ge from interface 1, Ge(001) under GeO₂", "stack": "GeO₂ on Ge(001)", "series": ["H that leaves one passivated site, to end in a nearby bond (at H99, a dangling bond on Ge, backed by two Ge and one O) in a stack of GeO₂ on Ge(001), by the charge", "the step X–H → bare X + H in a nearby bond, in a cell of charge −1 (X is the site's own atom), at the dangling bonds in a stack of GeO₂ on Ge(001)"], "model": "The clean cell has 193 atoms and is 11.4 × 11.4 Å in the plane. It repeats 18 Å of Ge and 11 Å of amorphous GeO₂, with no vacuum. In the plane the Ge has r²SCAN's lattice constant (a = 5.677 Å). The film is one small, fully bonded network of about 3.6 g/cm³, which stands in for the glass. The channel's atoms with one, two and three bonds to O number 4, 4 and 0 at interface 1, and 1, 4 and 3 at interface 2. The cell is one of 48 networks that were annealed by switching bonds under a model of springs, with six H atoms on chosen sorts of site. The learned potential PET-MAD relaxed the lowest, and r²SCAN chose among eight for a low energy, a clean gap, a small field in the channel and a usual density. The cell was aged until 47 anneals and pushes with PET-MAD proposed nothing that r²SCAN put 0.01 eV lower. r²SCAN then relaxed its atoms and its period. A real interface has many local structures, and this is only one.", "method": "Plane-wave PAW DFT in our DFT code, with waves that fade out about a cutoff of 510 eV and end at 561, the one k-point (¼, ¼, ¼) and 0.01 eV of Gaussian smearing. A model of springs sketched routes for this step, with its possible partners and the sides from which they meet. PET-MAD and another learned potential followed those, and proposed 2 routes. The meta-GGA r²SCAN took a single point at each one's top, and relaxed the ends of each, with all atoms free in a fixed lattice. It ran a climbing-image nudged elastic band of five inner images on 1 of them. The values in the screened hybrid HSE06 and the double range-separated hybrid HISS are single points on r²SCAN's structures. A charge's periodic images are removed by this study's own solution of Komsa and Pasquarello's model for layered dielectrics. A band edge is the bulk's in the same functional, lined up by the potential in its layer. Every functional's start, top and end were solved with a search for lower electronic states. This is one step at one site of one model, and another mechanism can be lower. The energies have no vibrations, tunnelling or temperature.", "known_errors": "Against 10 measured activation energies of H₂'s reaction with dangling bonds and of the H's loss, with zero-point terms, HSE06 was 0.35 eV off on average (16% of their size). That missed our marks, but beat predicting no change between like cases. The others' mean misses were: HISS 0.36 eV (17%), r²SCAN 0.39 eV (18%). At the Si and Ge of a channel, its barriers counted from H₂ in the gas were on average 0.33 eV too low (21%), and its energies to free an H atom 0.48 eV too high (18%). Some of the measured barriers count from H₂ dissolved in the oxide, which could move that first error by 0.1 eV (6%) either way. Those are all in Si, SiGe, SiC or SiO₂, and no other material's, passivant's or step's energy was checked. This stack's HSE06 barrier for holes from Ge into amorphous GeO₂, as a mean over its interfaces, is 0.64 eV (16%) under the median of 3 laboratories' measurements, which span 0.9 eV. In 162 cases drawn at random, a wider search from another seed found a top over 0.1 eV lower in r²SCAN for 11, by up to 1.05 eV (65% of its barrier). In 124 cases, VASP's r²SCAN barrier on the same structures differed by 0.01 eV on average (0.9%).", "notes": ["In r²SCAN the path passes a well of at least 0.23 eV, so it is more than one step, and only one of its tops was climbed.", "The hybrids' values are single points on r²SCAN's path.", "In HSE06, HISS and r²SCAN throughout the step a carrier stays in the stack's own bands, or on atoms further from the site, so the reacting atoms have another charge than the cell's, and the energies have no correction."], "conventions": "The reaction energy is the end's less the start's. Each is this route's own local minimum, with the reactants or the products side by side, and their lowest form can lie well under it. Atoms keep their numbers in the clean stack, but for added ones and the site's own H, which follow those, and z runs across the layers. Each near atom is given in one periodic image, so a bond may cross the cell's edge. An IAO charge is an atom's charge in our DFT code's intrinsic atomic orbitals. This thin cell's gap is wider than the bulk's, so it can hold a carrier on atoms that it would leave in a thick layer.", "bonds_in_r²SCAN": {"broken": ["Ge81–Ge90", "Ge91–H194"], "formed": ["Ge81–H194", "Ge90–H194"]}, "barrier_eV": {"HSE06": 2.0, "HISS": 2.27, "r²SCAN": 1.92}, "reverse_barrier_eV": {"HSE06": 0.66, "HISS": 0.74, "r²SCAN": 0.67}, "reaction_energy_eV": {"HSE06": 1.33, "HISS": 1.54, "r²SCAN": 1.25}, "agreement_of_the_functionals": {"spread_of_the_barrier": "0.35 eV, or 18% of HSE06's barrier", "all_give_the_reaction_energy_one_sign": true}, "paths": {"r²SCAN": {"distance_along_it_angstrom": [0.0, 1.01, 1.97, 2.59, 3.57, 4.4, 5.29], "uncorrected_energy_eV": [0.0, 0.75, 1.09, 0.86, 1.92, 1.4, 1.25], "lengths_angstrom": {"Ge81–Ge90": [2.47, 2.51, 2.45, 2.45, 2.83, 3.28, 3.31], "Ge81–H194": [3.3, 2.53, 1.78, 1.62, 1.59, 1.71, 1.72], "Ge90–H194": [4.0, 3.07, 2.82, 2.8, 1.94, 1.63, 1.65], "Ge91–H194": [1.51, 1.52, 1.71, 1.81, 2.33, 2.96, 3.41]}}}, "hydrogen's_vibrations_in_r²SCAN": {"moving_atoms_with_all_others_held": ["H194"], "harmonic_modes_per_cm": {"start": [592, 673, 2197], "top": ["500i", 543, 1784], "end": [592, 692, 1681]}, "zero_point_energy_to_add_eV": {"barrier": {"H": -0.07, "D": -0.05}, "reverse_barrier": {"H": -0.039, "D": -0.028}, "reaction_energy": {"H": -0.031, "D": -0.022}}}, "rates": {"about": "Estimates as (kT/h) exp(−barrier/kT), with any zero-point term above, and with no entropy or tunnelling. They are for atoms that already lie as at that end, so the supply of a reactant isn't in them. A barrier under 0.15 eV has none, nor has a path with no top between its ends, or an end that is held or that lies over a dip. The isotope ratio is from the harmonic partition functions of the modes above. An error of 0.1 eV is a factor of 18 at 125 °C, and of 6 at 400 °C.", "forward at 125 °C": {"log10_per_second": {"HSE06": -11.5, "HISS": -14.9, "r²SCAN": -10.5}, "spread_in_decades": 4.4, "rate_over_that_with_D_for_every_moving_H": 2.0}, "forward at 400 °C": {"log10_per_second": {"HSE06": -1.3, "HISS": -3.3, "r²SCAN": -0.7}, "spread_in_decades": 2.6, "rate_over_that_with_D_for_every_moving_H": 1.7}, "reverse at 125 °C": {"log10_per_second": {"HSE06": 5.1, "HISS": 4.0, "r²SCAN": 4.9}, "spread_in_decades": 1.1, "rate_over_that_with_D_for_every_moving_H": 1.5}, "reverse at 400 °C": {"log10_per_second": {"HSE06": 8.5, "HISS": 7.9, "r²SCAN": 8.4}, "spread_in_decades": 0.6, "rate_over_that_with_D_for_every_moving_H": 1.4}}, "electrons_in_HSE06": {"gap of Ge, eV": 0.67, "start": {"iao_charges": {"H194": -0.04, "Ge91": 0.6, "Ge81": -0.12, "Ge90": 0.92}, "hirshfeld_spins": {"Ge128": 0.04, "Ge3": 0.04, "Ge4": 0.04, "Ge10": 0.03}}, "top": {"iao_charges": {"H194": 0.02, "Ge91": 0.49, "Ge81": -0.03, "Ge90": 0.93}, "hirshfeld_spins": {"Ge128": 0.05, "Ge3": 0.04, "Ge4": 0.04, "Ge10": 0.03}}, "end": {"iao_charges": {"H194": -0.14, "Ge91": 0.43, "Ge81": 0.07, "Ge90": 1.05}, "hirshfeld_spins": {"Ge81": 0.04, "Ge128": 0.04, "Ge3": 0.03, "Ge4": 0.03}}}, "ends_in_r²SCAN": {"start": [{"atom": "H194", "bonds_angstrom": {"Ge91": 1.511}}, {"atom": "Ge91", "bonds_angstrom": {"H194": 1.511, "O165": 1.772, "Ge81": 2.432, "Ge88": 2.456}, "bond_angles_degrees": [102.3, 105.1, 107.2, 109.6, 111.5, 119.9]}, {"atom": "Ge81", "bonds_angstrom": {"Ge91": 2.432, "Ge76": 2.445, "Ge73": 2.456, "Ge90": 2.474}, "bond_angles_degrees": [102.5, 102.8, 109.5, 109.6, 114.4, 118.5]}, {"atom": "Ge90", "bonds_angstrom": {"O158": 1.778, "O170": 1.789, "Ge81": 2.474, "Ge82": 2.478}, "bond_angles_degrees": [103.1, 107.3, 110.4, 110.5, 111.5, 113.8]}], "end": [{"atom": "H194", "bonds_angstrom": {"Ge90": 1.653, "Ge81": 1.722}, "bond_angles_degrees": [158.0]}, {"atom": "Ge91", "bonds_angstrom": {"O165": 1.804, "Ge81": 2.543, "Ge88": 2.616}, "bond_angles_degrees": [80.9, 91.4, 95.8]}, {"atom": "Ge81", "bonds_angstrom": {"H194": 1.722, "Ge76": 2.447, "Ge73": 2.45, "Ge91": 2.543}, "bond_angles_degrees": [90.4, 96.2, 104.3, 109.8, 117.2, 128.2]}, {"atom": "Ge90", "bonds_angstrom": {"H194": 1.653, "O158": 1.759, "O170": 1.76, "Ge82": 2.477}, "bond_angles_degrees": [96.9, 98.7, 105.5, 105.6, 122.2, 122.9]}]}, "near_atoms_in_r²SCAN_angstrom": {"start": {"H194": [-1.21, 1.49, 1.33], "Ge81": [-0.17, -0.02, -1.42], "Ge90": [1.55, -1.09, 0.01], "Ge91": [-1.8, 1.13, -0.01], "O158": [0.72, -1.67, 1.48], "O170": [2.69, 0.14, 0.64], "O165": [-3.04, -0.06, 0.42], "Ge76": [1.16, 1.47, -2.83], "Ge115": [0.79, -1.18, 3.15], "O148": [-0.71, -0.39, 3.54], "Ge73": [-1.58, -1.45, -2.83], "O145": [0.3, 3.3, 1.68], "O144": [2.02, 0.03, 3.41], "Ge95": [3.84, 1.33, -0.03], "Ge82": [2.73, -2.86, -1.25], "Ge88": [-2.97, 2.83, -1.33], "Ge92": [1.15, 4.26, 0.36], "Ge94": [-4.2, -1.25, -0.13], "O187": [-3.55, -0.15, 3.27], "O156": [-2.48, 3.37, 2.41], "Ge126": [-0.85, 3.87, 2.88], "Ge117": [-2.22, -0.25, 4.39], "Ge77": [4.05, -1.41, -2.77], "Ge70": [-3.05, 0.02, -4.16], "O134": [2.14, -4.41, 2.32]}, "top, those over 0.1 Å from the start": {"H194": [0.0, 0.0, 0.0], "Ge81": [-0.37, 0.24, -1.53], "Ge91": [-1.9, 1.2, 0.61], "O158": [0.85, -1.73, 1.47], "O165": [-2.94, -0.23, 0.28], "O148": [-0.72, -0.44, 3.44], "O145": [0.23, 3.25, 1.62], "Ge88": [-2.92, 2.76, -1.22]}, "end, those over 0.1 Å from the start": {"H194": [0.68, -0.72, -0.86], "Ge81": [-0.55, 0.3, -1.5], "Ge90": [1.83, -1.26, 0.19], "Ge91": [-1.79, 1.15, 0.54], "O165": [-3.18, 0.0, 0.4], "Ge82": [2.83, -2.97, -1.3], "Ge88": [-2.84, 2.73, -1.26]}}, "run_times": ["r²SCAN relaxation in our DFT code (193 atoms): 119 s on 16 vCPUs (AMD EPYC).", "r²SCAN single point with a search for lower states in our DFT code, 4 runs (193 atoms): 159 to 618 s each on 16 vCPUs (AMD EPYC, Intel Xeon).", "sketches of the reaction's routes from a model of springs: 3 s on 2 vCPUs (Intel Xeon).", "searches for saddles and their ends with a learned potential, and not DFT (193 atoms): 22 s on one shared H100.", "r²SCAN single point in our DFT code, 2 runs (193 atoms): 243 to 264 s each on 16 vCPUs (AMD EPYC 9755, Intel Xeon).", "r²SCAN relaxation of a reaction's end in our DFT code, 4 runs (193 atoms): 271 to 488 s each on 16 vCPUs (AMD EPYC, Intel Xeon 6975P-C, Intel Xeon Platinum 8488C).", "search of the reaction's routes with the learned potential PET-MAD (193 atoms): 390 s on 16 vCPUs (AMD EPYC).", "r²SCAN elastic band in our DFT code (193 atoms): 1,143 s on 32 vCPUs (AMD EPYC).", "HSE06 single point with a search for lower states in our DFT code, 4 runs (193 atoms): 978 to 2,005 s each on 32 vCPUs (AMD EPYC, Intel Xeon).", "HISS single point with a search for lower states in our DFT code, 4 runs (193 atoms): 858 to 2,642 s each on 32 vCPUs (AMD EPYC, AMD EPYC 9755, Intel Xeon).", "r²SCAN displacements of hydrogen in our DFT code, 3 runs (193 atoms): 482 to 1,187 s each on 16 vCPUs (AMD EPYC, Intel Xeon)."]}